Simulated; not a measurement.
{"material": "amorphous Si₇₀Ge₂₀Sr₁₀ oxide", "nominal_atomic_percent": {"Ge": 6.9, "O": 65.52, "Si": 24.14, "Sr": 3.45}, "how_its_cells_were_made": "The learned potential PET-MAD-S 1.6 cooled 6 melts of about 100 atoms (starting temperature 4000 to 4400 K) at 88 to 98 K/ps, with its pressure corrected to DFT's, to 45% of their starting temperature, and then to 300 K in a few ps. VASP, in r²SCAN+rVV10 without spin, then relaxed each glass's atoms and volume at 0 K. Springs kept the hot anions from pairing. So fast a quench leaves more disorder than a real glass has, and the composition may really crystallise or unmix.", "cell": "Number 3 of 6. One cell's values scatter about the glass's.", "atoms_in_the_cell": {"Ge": 7, "O": 65, "Si": 24, "Sr": 3}, "structure": {"method": "A learned potential's quench, last relaxed in r²SCAN+rVV10 by our DFT code.", "cubic_cell_side_angstrom": 11.379, "positions_angstrom": {"Ge": [[9.48, 10.41, 5.56], [7.23, 4.02, 3.43], [10.49, 8.68, 8.13], [8.41, 3.87, 6.14], [3.46, 2.5, 11.07], [4.4, 7.31, 4.78], [10.82, 5.11, 6.1]], "O": [[9.62, 0.99, 9.17], [9.14, 5.96, 0.1], [0.39, 7.5, 8.09], [9.17, 5.51, 6.66], [4.36, 4.53, 7.92], [9.24, 7.88, 9.1], [6.26, 1.25, 2.49], [5.62, 10.63, 0.92], [9.75, 0.4, 6.61], [6.68, 9.66, 6.68], [8.05, 8.75, 0.05], [9.67, 8.93, 6.61], [9.69, 10.62, 11.21], [5.05, 6.26, 6.07], [7.3, 8.07, 4.64], [8.92, 2.82, 7.49], [0.35, 4.88, 7.57], [6.53, 5.82, 0.16], [11.21, 5.56, 9.94], [2.72, 11.21, 8.26], [5.32, 6.91, 3.32], [7.73, 6.97, 2.16], [7.7, 9.96, 9.06], [1.07, 1.87, 7.87], [3.45, 9.44, 1.71], [1.73, 2.54, 11.34], [8.01, 10.74, 1.87], [10.79, 10.44, 4.43], [5.17, 8.13, 0.23], [11.29, 1.51, 1.71], [5.26, 10.83, 8.59], [4.91, 8.88, 5.28], [4.6, 6.38, 9.77], [1.17, 8.74, 5.36], [7.37, 5.55, 4.3], [4.52, 3.69, 5.45], [5.95, 10.2, 3.52], [7.36, 0.71, 7.68], [8.09, 4.36, 1.92], [1.9, 10.54, 3.56], [3.68, 4.07, 10.4], [11.26, 4.66, 1.08], [3.73, 10.09, 10.51], [7.96, 10.5, 4.8], [10.17, 3.76, 5.24], [4.3, 2.41, 1.17], [2.27, 5.83, 8.97], [11.37, 7.31, 0.45], [0.89, 9.6, 1.27], [9.88, 8.91, 1.93], [0.25, 6.24, 5.09], [4.07, 1.31, 9.99], [2.26, 0.34, 1.16], [6.77, 7.55, 9.54], [11.02, 10.1, 8.94], [3.23, 1.58, 6.28], [0.38, 0.63, 10.58], [1.29, 11.23, 6.1], [6.78, 4.48, 6.81], [3.99, 1.82, 3.76], [2.76, 6.88, 4.46], [0.63, 7.64, 3.0], [1.95, 3.32, 4.61], [5.62, 3.73, 2.91], [7.79, 2.97, 4.71]], "Si": [[5.75, 6.95, 10.69], [6.51, 9.55, 4.95], [0.98, 10.29, 4.87], [6.47, 11.04, 2.25], [6.7, 10.65, 7.96], [0.72, 6.03, 8.67], [3.71, 5.16, 9.24], [8.92, 9.79, 0.98], [5.0, 2.27, 2.6], [3.89, 11.21, 9.34], [11.38, 8.33, 1.69], [10.78, 5.82, 0.16], [5.17, 4.66, 6.52], [1.22, 7.38, 4.49], [4.49, 9.57, 0.47], [0.98, 1.22, 0.63], [6.92, 6.93, 3.55], [7.89, 5.75, 1.07], [8.9, 1.21, 7.7], [3.3, 2.63, 5.03], [2.04, 0.86, 7.15], [10.5, 11.23, 9.98], [7.98, 8.59, 9.85], [2.14, 10.34, 1.98]], "Sr": [[11.32, 2.98, 9.43], [0.13, 3.39, 3.1], [7.36, 7.07, 6.99]]}}, "density": {"method": "The volume that VASP's r²SCAN+rVV10 gave after the learned potential's quench.", "known_error": "It was 4% from the measured density (root mean square) in 45 oxide glasses and dense films.", "g_per_cm3": 2.8}, "thermal_conductivity": {"method": "Calculated by the harmonic theory of Allen and Feldman, in r²SCAN+rVV10 without spin, by our plane-wave PAW DFT code. That relaxed the cell's atoms again at its volume, to 0.003 eV/Å, and found its force constants by perturbation theory, at 500 eV and Γ. They were interpolated to 4×4×4 wavevectors, with the long-ranged forces of the Born charges. A mode's diffusivity sums its couplings to the others by the heat flux, and we gave that sum's delta function a Gaussian's standard deviation of 1.4 meV, which is four spacings of the lower half of the modes. The modes have Bose–Einstein statistics, and the structure is frozen at every temperature. Anharmonicity, the long free paths of sound waves, any electrons' heat and a film's interfaces are left out.", "known_error": "It usually reads low, and it failed its check on films. For about 55 bulk oxide glasses at room temperature, it gave a median 0.8 of the measured value, and 0.65 to 1.1 for eight in ten. About a quarter of those were measured as diffusivities, which we multiplied by our own heat capacities. For 19 oxide and nitride films the median was 0.8 too, but that range was 0.5 to 1.6, and it predicted the changes between one laboratory's films no better than assuming none. In–Zn and In–Ga–Zn oxides read 0.45 to 0.75, and no oxide of Hf or Zr could be checked. Other temperatures are nearly unchecked, and the cold values can be much lower still, as Si₃N₄'s was at 100 K.", "at_300_k_w_per_m_k": 0.803, "along_x_y_and_z_at_300_k_w_per_m_k": [0.833, 0.681, 0.894], "by_temperature_w_per_m_k": {"100 K": 0.448, "150 K": 0.592, "200 K": 0.687, "250 K": 0.754, "300 K": 0.803, "400 K": 0.87, "500 K": 0.913, "600 K": 0.94}}, "dielectric_response": {"method": "Perturbation theory in r²SCAN+rVV10 by our DFT code, on a shifted 2×2×2 mesh, with the ions' part from the harmonic modes at Γ. One soft mode can dominate that part in a cell.", "known_error": "These weren't themselves checked against measurements. In 356 oxide cells both constants were a median 2% above those of a method in VASP, whose static constant erred by about 25% against measured oxides. That one was 1.6 to 1.8 times too high for five of nine films with much La or Zr, and only 0.4 to 0.6 of the four highest measured constants, those of Nb₂O₅, SrTa₂O₆, LaLuO₃ and a bismuth borate.", "electronic_dielectric_constant": 2.35, "static_dielectric_constant": 5.19, "mean_born_charges_e": {"Ge": 3.21, "O": -1.67, "Si": 3.29, "Sr": 2.39}}, "run_times": ["r²SCAN+rVV10 relaxation, perturbation theory with a field and Allen–Feldman sums in our DFT code (99 atoms): 520 s on 16 vCPUs (AMD EPYC)."]}